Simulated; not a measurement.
{"material": "amorphous Hf₀.₇Dy₀.₃O₁.₈₅ on 4H-SiC", "family": "amorphous insulators on GaN and silicon carbide", "design": {"channel": "4H-SiC", "host": "Hf", "guest": "Dy", "share": 0.3, "nitrogen": 0}, "what": "one periodic stack of amorphous Hf₀.₇Dy₀.₃O₁.₈₅ and 4H-SiC(0001), with two interfaces", "formula": "Dy10Hf23C120H24O73Si120", "method": "Quenched from the melt with the learned potential PET-MAD, and partly relaxed in r²SCAN (our DFT code) with the channel's inner planes held. The barriers use this stack's line-up, HSE06 edges for the channel, and dielectric-dependent PBE0 edges for the vibrating glass. The channel is two mirrored halves, whose backs are capped with hydrogen and face each other across a gap.", "check_against_measurements": {"summary": "Barriers for holes were compared with 18 photoemission values from three groups, mostly of simple oxides on GaN. A change of insulator within one group's values was 0.63 eV off, against 1.03 eV for predicting no change, but among the metal oxides alone it was hardly better than predicting no change. Barriers for electrons failed the same check (1.6 eV off, no better than no change), and oxynitrides, the interface's own dipole and the other properties are unchecked.", "properties": {"barrier for holes": {"bar": "missed, with an error in a change of 0.63 eV, where 0.5 was allowed and predicting no change gives 1.03", "least_change_taken_as_resolved": "0.65 eV"}}, "failed": {"barrier for electrons": "an error in a change of 1.63 eV, against a bar of 0.50 and 1.60 for predicting no change"}}, "known_limit": "Against 12 measured cases on GaN and SiC, ten of this method's conduction edges were within about 0.8 eV, as often high as low. MgO's was about 3 eV too low, and that of an oxide of Al and Ti 1.5 eV too high. So a change in the barrier for electrons between insulators was no better than predicting none. Where our DFT code holds a lanthanide's 4f shell in the core, it uses pslibrary's PAW files with an added f projector. That projector was set by agreement with VASP, so a repeat in VASP isn't wholly independent.", "caveats": ["The learned potential treated Dy as Y. DFT has Dy with its 4f shell in the core, so the edges leave out any 4f levels.", "By our own rule, a cell is partly crystallised if its cations' strongest Bragg peak is over half a perfect crystal's. Glassy ones have 0.15 to 0.4 of it, and some lie between.", "The hybrid's gaps of these glasses can miss those of real films by about 2 eV either way. Silica's is 9.9 eV against a measured 8.9 (Afanas'ev and Stesmans, 2000), and MgO's barriers on GaN are 2.3 eV for holes and 0.1 for electrons, against a measured 1.2 and 2.8 (Supardan and colleagues, 2019)."], "against_photoemission": "This very pair wasn't compared. In the check's HfO₂ on 4H-SiC, the insulator's conduction edge over the channel's valence edge is 0.23 eV above one group's measured value, and the barrier for holes is 0.57 eV above one group's measured value. This design may miss by another amount.", "quench_ps": 13.8, "partly_crystallised": false, "strongest_bragg_peak_of_the_cations": 0.298, "barriers_ev": {"electrons": 0.543, "holes": 2.419}, "r2scan_gap_at_one_k_point_ev": 3.087, "largest_force_left_ev_angstrom": 0.045, "structure_from_learned_potential": {"lattice_angstrom": [[9.228, 5.328, 0.0], [-9.228, 5.328, 0.0], [0.0, 0.0, 44.046]], "sites_fractional": [["Si", 0.9994, 0.5008, 0.6198], ["Si", 0.1625, 0.8311, 0.6219], ["Si", 0.0048, 0.0047, 0.6238], ["Si", 0.168, 0.3403, 0.6224], ["Si", 0.336, 0.6725, 0.621], ["Si", 0.3357, 0.1735, 0.6229], ["Si", 0.5005, 0.5032, 0.6234], ["Si", 0.6655, 0.8387, 0.623], ["Si", 0.4977, 0.0019, 0.6224], ["Si", 0.6671, 0.339, 0.6219], ["Si", 0.8338, 0.6781, 0.6228], ["Si", 0.8347, 0.1693, 0.6221], ["C", 0.1672, 0.6674, 0.607], ["C", 0.3316, 0.0025, 0.6088], ["C", 0.1691, 0.1727, 0.6089], ["C", 0.3359, 0.5049, 0.608], ["C", 0.501, 0.8387, 0.6077], ["C", 0.5014, 0.3375, 0.608], ["C", 0.6652, 0.6713, 0.6087], ["C", 0.835, 0.0023, 0.6088], ["C", 0.6657, 0.1699, 0.6086], ["C", 0.833, 0.5065, 0.6086], ["C", 0.0005, 0.8375, 0.6076], ["C", 0.9995, 0.3342, 0.6071], ["Si", 0.167, 0.6668, 0.5645], ["Si", 0.3329, 0.0005, 0.5654], ["Si", 0.1669, 0.1674, 0.5656], ["Si", 0.334, 0.5007, 0.5651], ["Si", 0.5004, 0.8343, 0.5649], ["Si", 0.5, 0.334, 0.5651], ["Si", 0.6663, 0.6676, 0.5655], ["Si", 0.8337, 0.0, 0.5656], ["Si", 0.6661, 0.1669, 0.5652], ["Si", 0.833, 0.5014, 0.5651], ["Si", 0.9998, 0.8342, 0.5651], ["Si", 0.0001, 0.333, 0.5647], ["C", 0.1667, 0.5, 0.5508], ["C", 0.3333, 0.8333, 0.5508], ["C", 0.1667, 1.0, 0.5508], ["C", 0.3333, 0.3333, 0.5508], ["C", 0.5, 0.6667, 0.5508], ["C", 0.5, 0.1667, 0.5508], ["C", 0.6667, 0.5, 0.5508], ["C", 0.8333, 0.8333, 0.5508], ["C", 0.6667, 1.0, 0.5508], ["C", 0.8333, 0.3333, 0.5508], ["C", 0.0, 0.6667, 0.5508], ["C", 0.0, 0.1667, 0.5508], ["Si", 0.1667, 0.5, 0.5078], ["Si", 0.3333, 0.8333, 0.5078], ["Si", 0.1667, 1.0, 0.5078], ["Si", 0.3333, 0.3333, 0.5078], ["Si", 0.5, 0.6667, 0.5078], ["Si", 0.5, 0.1667, 0.5078], ["Si", 0.6667, 0.5, 0.5078], ["Si", 0.8333, 0.8333, 0.5078], ["Si", 0.6667, 1.0, 0.5078], ["Si", 0.8333, 0.3333, 0.5078], ["Si", 0.0, 0.6667, 0.5078], ["Si", 0.0, 0.1667, 0.5078], ["C", 0.1667, 0.6667, 0.4935], ["C", 0.3333, 0.0, 0.4935], ["C", 0.1667, 0.1667, 0.4935], ["C", 0.3333, 0.5, 0.4935], ["C", 0.5, 0.8333, 0.4935], ["C", 0.5, 0.3333, 0.4935], ["C", 0.6667, 0.6667, 0.4935], ["C", 0.8333, 0.0, 0.4935], ["C", 0.6667, 0.1667, 0.4935], ["C", 0.8333, 0.5, 0.4935], ["C", 0.0, 0.8333, 0.4935], ["C", 0.0, 0.3333, 0.4935], ["Si", 0.1667, 0.6667, 0.4507], ["Si", 0.3333, 0.0, 0.4507], ["Si", 0.1667, 0.1667, 0.4507], ["Si", 0.3333, 0.5, 0.4507], ["Si", 0.5, 0.8333, 0.4507], ["Si", 0.5, 0.3333, 0.4507], ["Si", 0.6667, 0.6667, 0.4507], ["Si", 0.8333, 0.0, 0.4507], ["Si", 0.6667, 0.1667, 0.4507], ["Si", 0.8333, 0.5, 0.4507], ["Si", 0.0, 0.8333, 0.4507], ["Si", 0.0, 0.3333, 0.4507], ["C", 1.0, 0.5, 0.4365], ["C", 0.1667, 0.8333, 0.4365], ["C", 0.0, 0.0, 0.4365], ["C", 0.1667, 0.3333, 0.4365], ["C", 0.3333, 0.6667, 0.4365], ["C", 0.3333, 0.1667, 0.4365], ["C", 0.5, 0.5, 0.4365], ["C", 0.6667, 0.8333, 0.4365], ["C", 0.5, 1.0, 0.4365], ["C", 0.6667, 0.3333, 0.4365], ["C", 0.8333, 0.6667, 0.4365], ["C", 0.8333, 0.1667, 0.4365], ["Si", 1.0, 0.5, 0.3935], ["Si", 0.1667, 0.8333, 0.3935], ["Si", 0.0, 0.0, 0.3935], ["Si", 0.1667, 0.3333, 0.3935], ["Si", 0.3333, 0.6667, 0.3935], ["Si", 0.3333, 0.1667, 0.3935], ["Si", 0.5, 0.5, 0.3935], ["Si", 0.6667, 0.8333, 0.3935], ["Si", 0.5, 1.0, 0.3935], ["Si", 0.6667, 0.3333, 0.3935], ["Si", 0.8333, 0.6667, 0.3935], ["Si", 0.8333, 0.1667, 0.3935], ["C", 0.1667, 0.6667, 0.3792], ["C", 0.3333, 0.0, 0.3792], ["C", 0.1667, 0.1667, 0.3792], ["C", 0.3333, 0.5, 0.3792], ["C", 0.5, 0.8333, 0.3792], ["C", 0.5, 0.3333, 0.3792], ["C", 0.6667, 0.6667, 0.3792], ["C", 0.8333, 0.0, 0.3792], ["C", 0.6667, 0.1667, 0.3792], ["C", 0.8333, 0.5, 0.3792], ["C", 0.0, 0.8333, 0.3792], ["C", 0.0, 0.3333, 0.3792], ["H", 0.1667, 0.6667, 0.3549], ["H", 0.3333, 0.0, 0.3549], ["H", 0.1667, 0.1667, 0.3549], ["H", 0.3333, 0.5, 0.3549], ["H", 0.5, 0.8333, 0.3549], ["H", 0.5, 0.3333, 0.3549], ["H", 0.6667, 0.6667, 0.3549], ["H", 0.8333, 0.0, 0.3549], ["H", 0.6667, 0.1667, 0.3549], ["H", 0.8333, 0.5, 0.3549], ["H", 0.0, 0.8333, 0.3549], ["H", 0.0, 0.3333, 0.3549], ["Si", 0.9979, 0.5015, 0.9996], ["Si", 0.1656, 0.8318, 0.9986], ["Si", 0.998, 0.9984, 0.9985], ["Si", 0.1716, 0.3329, 0.0006], ["Si", 0.3346, 0.6667, 0.9999], ["Si", 0.3344, 0.1684, 0.9988], ["Si", 0.4999, 0.5022, 0.0021], ["Si", 0.6691, 0.8379, 0.0019], ["Si", 0.4967, 0.9953, 0.0003], ["Si", 0.6642, 0.3259, 0.0001], ["Si", 0.8295, 0.6657, 0.9993], ["Si", 0.8389, 0.1681, 0.9997], ["C", 0.1672, 0.6665, 0.0137], ["C", 0.3322, 0.0006, 0.0135], ["C", 0.1666, 0.1644, 0.0137], ["C", 0.333, 0.5007, 0.0151], ["C", 0.4991, 0.8321, 0.0149], ["C", 0.5008, 0.3336, 0.0141], ["C", 0.666, 0.6689, 0.0149], ["C", 0.8356, 0.002, 0.0149], ["C", 0.6672, 0.162, 0.0139], ["C", 0.83, 0.4973, 0.014], ["C", 0.9993, 0.8322, 0.0131], ["C", 0.0036, 0.3358, 0.0136], ["Si", 0.1666, 0.6666, 0.0568], ["Si", 0.3327, 0.0002, 0.0567], ["Si", 0.1664, 0.1657, 0.0568], ["Si", 0.3329, 0.5002, 0.0576], ["Si", 0.4996, 0.8332, 0.0575], ["Si", 0.5002, 0.3332, 0.0571], ["Si", 0.6669, 0.6671, 0.0575], ["Si", 0.8341, 0.0007, 0.0573], ["Si", 0.6669, 0.1657, 0.057], ["Si", 0.8327, 0.4995, 0.0568], ["Si", 0.0001, 0.8333, 0.0564], ["Si", 0.0006, 0.3338, 0.0568], ["C", 0.1667, 0.5, 0.0713], ["C", 0.3333, 0.8333, 0.0713], ["C", 0.1667, 1.0, 0.0713], ["C", 0.3333, 0.3333, 0.0713], ["C", 0.5, 0.6667, 0.0713], ["C", 0.5, 0.1667, 0.0713], ["C", 0.6667, 0.5, 0.0713], ["C", 0.8333, 0.8333, 0.0713], ["C", 0.6667, 1.0, 0.0713], ["C", 0.8333, 0.3333, 0.0713], ["C", 0.0, 0.6667, 0.0713], ["C", 0.0, 0.1667, 0.0713], ["Si", 0.1667, 0.5, 0.1143], ["Si", 0.3333, 0.8333, 0.1143], ["Si", 0.1667, 1.0, 0.1143], ["Si", 0.3333, 0.3333, 0.1143], ["Si", 0.5, 0.6667, 0.1143], ["Si", 0.5, 0.1667, 0.1143], ["Si", 0.6667, 0.5, 0.1143], ["Si", 0.8333, 0.8333, 0.1143], ["Si", 0.6667, 1.0, 0.1143], ["Si", 0.8333, 0.3333, 0.1143], ["Si", 0.0, 0.6667, 0.1143], ["Si", 0.0, 0.1667, 0.1143], ["C", 0.1667, 0.6667, 0.1286], ["C", 0.3333, 0.0, 0.1286], ["C", 0.1667, 0.1667, 0.1286], ["C", 0.3333, 0.5, 0.1286], ["C", 0.5, 0.8333, 0.1286], ["C", 0.5, 0.3333, 0.1286], ["C", 0.6667, 0.6667, 0.1286], ["C", 0.8333, 0.0, 0.1286], ["C", 0.6667, 0.1667, 0.1286], ["C", 0.8333, 0.5, 0.1286], ["C", 0.0, 0.8333, 0.1286], ["C", 0.0, 0.3333, 0.1286], ["Si", 0.1667, 0.6667, 0.1715], ["Si", 0.3333, 0.0, 0.1715], ["Si", 0.1667, 0.1667, 0.1715], ["Si", 0.3333, 0.5, 0.1715], ["Si", 0.5, 0.8333, 0.1715], ["Si", 0.5, 0.3333, 0.1715], ["Si", 0.6667, 0.6667, 0.1715], ["Si", 0.8333, 0.0, 0.1715], ["Si", 0.6667, 0.1667, 0.1715], ["Si", 0.8333, 0.5, 0.1715], ["Si", 0.0, 0.8333, 0.1715], ["Si", 0.0, 0.3333, 0.1715], ["C", 1.0, 0.5, 0.1857], ["C", 0.1667, 0.8333, 0.1857], ["C", 0.0, 0.0, 0.1857], ["C", 0.1667, 0.3333, 0.1857], ["C", 0.3333, 0.6667, 0.1857], ["C", 0.3333, 0.1667, 0.1857], ["C", 0.5, 0.5, 0.1857], ["C", 0.6667, 0.8333, 0.1857], ["C", 0.5, 1.0, 0.1857], ["C", 0.6667, 0.3333, 0.1857], ["C", 0.8333, 0.6667, 0.1857], ["C", 0.8333, 0.1667, 0.1857], ["Si", 1.0, 0.5, 0.2287], ["Si", 0.1667, 0.8333, 0.2287], ["Si", 0.0, 0.0, 0.2287], ["Si", 0.1667, 0.3333, 0.2287], ["Si", 0.3333, 0.6667, 0.2287], ["Si", 0.3333, 0.1667, 0.2287], ["Si", 0.5, 0.5, 0.2287], ["Si", 0.6667, 0.8333, 0.2287], ["Si", 0.5, 1.0, 0.2287], ["Si", 0.6667, 0.3333, 0.2287], ["Si", 0.8333, 0.6667, 0.2287], ["Si", 0.8333, 0.1667, 0.2287], ["C", 0.1667, 0.6667, 0.243], ["C", 0.3333, 0.0, 0.243], ["C", 0.1667, 0.1667, 0.243], ["C", 0.3333, 0.5, 0.243], ["C", 0.5, 0.8333, 0.243], ["C", 0.5, 0.3333, 0.243], ["C", 0.6667, 0.6667, 0.243], ["C", 0.8333, 0.0, 0.243], ["C", 0.6667, 0.1667, 0.243], ["C", 0.8333, 0.5, 0.243], ["C", 0.0, 0.8333, 0.243], ["C", 0.0, 0.3333, 0.243], ["H", 0.1667, 0.6667, 0.2673], ["H", 0.3333, 0.0, 0.2673], ["H", 0.1667, 0.1667, 0.2673], ["H", 0.3333, 0.5, 0.2673], ["H", 0.5, 0.8333, 0.2673], ["H", 0.5, 0.3333, 0.2673], ["H", 0.6667, 0.6667, 0.2673], ["H", 0.8333, 0.0, 0.2673], ["H", 0.6667, 0.1667, 0.2673], ["H", 0.8333, 0.5, 0.2673], ["H", 0.0, 0.8333, 0.2673], ["H", 0.0, 0.3333, 0.2673], ["O", 0.9995, 0.1272, 0.8414], ["Dy", 0.7853, 0.4879, 0.9334], ["O", 0.4837, 0.1497, 0.8402], ["Dy", 0.0482, 0.3762, 0.9323], ["O", 0.3531, 0.8488, 0.7181], ["O", 0.4868, 0.5079, 0.9647], ["O", 0.2338, 0.6116, 0.7693], ["Dy", 0.5012, 0.0328, 0.7497], ["O", 0.8104, 0.3174, 0.7184], ["O", 0.514, 0.6329, 0.8613], ["Hf", 0.1678, 0.5185, 0.684], ["O", 0.5884, 0.2366, 0.7796], ["O", 0.4966, 0.9996, 0.6606], ["O", 0.6719, 0.8488, 0.9643], ["O", 0.8087, 0.6551, 0.9631], ["O", 0.0975, 0.3841, 0.7194], ["O", 0.4385, 0.7454, 0.9074], ["Hf", 0.7071, 0.6612, 0.8781], ["O", 0.4995, 0.4915, 0.6603], ["Hf", 0.4978, 0.8003, 0.6951], ["Dy", 0.8637, 0.5456, 0.6872], ["Dy", 0.7537, 0.4421, 0.7585], ["O", 0.0109, 0.0021, 0.6604], ["O", 0.6711, 0.4792, 0.7167], ["O", 0.6706, 0.3446, 0.6605], ["Hf", 0.6836, 0.7598, 0.7625], ["O", 0.2927, 0.2159, 0.8946], ["Hf", 0.8108, 0.9633, 0.8269], ["Hf", 0.3235, 0.6274, 0.8691], ["O", 0.331, 0.8879, 0.7852], ["Dy", 0.2826, 0.9846, 0.6887], ["Hf", 0.8452, 0.015, 0.9315], ["O", 0.8265, 0.1716, 0.6591], ["O", 0.644, 0.0133, 0.7132], ["O", 0.3863, 0.9866, 0.9078], ["Hf", 0.9765, 0.5334, 0.8717], ["Dy", 0.0538, 0.0153, 0.7588], ["O", 0.6301, 0.7527, 0.7181], ["O", 0.2586, 0.4394, 0.9048], ["O", 0.858, 0.1745, 0.9624], ["O", 0.9834, 0.6137, 0.7767], ["O", 0.6553, 0.8419, 0.6605], ["O", 0.8921, 0.3928, 0.9047], ["O", 0.7203, 0.601, 0.7896], ["O", 0.7357, 0.8117, 0.9093], ["O", 0.654, 0.2994, 0.963], ["Hf", 0.2886, 0.4503, 0.7457], ["O", 0.9993, 0.4979, 0.6572], ["O", 0.1557, 0.8171, 0.6584], ["O", 0.8558, 0.2927, 0.7808], ["O", 0.1927, 0.3377, 0.963], ["O", 0.8488, 0.9527, 0.7844], ["Hf", 0.9291, 0.2394, 0.7414], ["O", 0.4818, 0.9792, 0.9631], ["O", 0.0075, 0.1707, 0.9062], ["O", 0.0669, 0.6214, 0.7125], ["O", 0.0879, 0.914, 0.8011], ["Hf", 0.93, 0.7193, 0.81], ["O", 0.6984, 0.0585, 0.9131], ["O", 0.5546, 0.5184, 0.9118], ["Hf", 0.6884, 0.2309, 0.8178], ["O", 0.0674, 0.7049, 0.8388], ["Hf", 0.6749, 0.1704, 0.6854], ["O", 0.3433, 0.322, 0.7245], ["O", 0.3483, 0.5979, 0.7118], ["O", 0.8356, 0.7927, 0.8434], ["O", 0.4686, 0.5635, 0.7723], ["Hf", 0.5733, 0.1245, 0.928], ["Hf", 0.4758, 0.2907, 0.8683], ["O", 0.3705, 0.8003, 0.841], ["O", 0.9809, 0.9982, 0.962], ["O", 0.1699, 0.3661, 0.6589], ["O", 0.4982, 0.1691, 0.709], ["Hf", 0.4863, 0.3522, 0.6927], ["O", 0.8771, 0.8008, 0.7412], ["O", 0.1732, 0.8232, 0.9618], ["O", 0.3509, 0.6751, 0.962], ["O", 0.1844, 0.9405, 0.7354], ["O", 0.1123, 0.4408, 0.8574], ["O", 0.3176, 0.5548, 0.8205], ["O", 0.833, 0.6932, 0.6602], ["Hf", 0.2981, 0.805, 0.9306], ["O", 0.338, 0.3359, 0.8417], ["O", 0.5614, 0.8702, 0.7651], ["O", 0.594, 0.296, 0.9039], ["Dy", 0.0687, 0.4461, 0.8044], ["O", 0.6259, 0.4746, 0.8474], ["Hf", 0.4138, 0.7516, 0.7968], ["Hf", 0.5032, 0.5347, 0.8195], ["Dy", 0.842, 0.8822, 0.6932], ["O", 0.1105, 0.2969, 0.772], ["O", 0.8611, 0.6174, 0.8903], ["Hf", 0.1636, 0.7445, 0.7478], ["O", 0.9866, 0.5001, 0.9626], ["O", 0.3495, 0.1841, 0.6605], ["O", 0.6923, 0.0579, 0.8276], ["O", 0.3407, 0.6827, 0.6588], ["O", 0.1689, 0.6584, 0.8972], ["O", 0.9379, 0.0741, 0.7255], ["O", 0.8591, 0.4133, 0.834], ["Dy", 0.2741, 0.9295, 0.8304], ["Hf", 0.3503, 0.341, 0.9336], ["O", 0.6077, 0.7604, 0.8113], ["Hf", 0.5439, 0.6876, 0.9355], ["Hf", 0.1489, 0.2658, 0.8701], ["O", 0.345, 0.1905, 0.9616]]}, "structure_after_r2scan": {"lattice_angstrom": [[9.228, 5.328, 0.0], [-9.228, 5.328, 0.0], [0.0, 0.0, 44.046]], "sites_fractional": [["Si", 0.9994, 0.4996, 0.6198], ["Si", 0.1618, 0.8296, 0.6219], ["Si", 0.004, 0.0033, 0.6236], ["Si", 0.1674, 0.3385, 0.6222], ["Si", 0.3353, 0.6706, 0.6209], ["Si", 0.3349, 0.1711, 0.6229], ["Si", 0.5, 0.5008, 0.6233], ["Si", 0.6651, 0.8364, 0.6228], ["Si", 0.497, 0.0001, 0.6222], ["Si", 0.6668, 0.337, 0.6219], ["Si", 0.8337, 0.6764, 0.6226], ["Si", 0.8342, 0.1677, 0.6219], ["C", 0.1668, 0.6663, 0.6071], ["C", 0.3311, 0.0009, 0.6088], ["C", 0.1687, 0.1712, 0.6089], ["C", 0.3357, 0.5034, 0.608], ["C", 0.5005, 0.8369, 0.6077], ["C", 0.501, 0.3355, 0.6081], ["C", 0.6648, 0.6693, 0.6087], ["C", 0.8343, 0.0009, 0.6087], ["C", 0.6655, 0.1685, 0.6085], ["C", 0.8329, 0.505, 0.6087], ["C", 0.0002, 0.8363, 0.6075], ["C", 0.999, 0.3331, 0.6071], ["Si", 0.1668, 0.6665, 0.5646], ["Si", 0.3327, 0.0002, 0.5654], ["Si", 0.167, 0.1673, 0.5656], ["Si", 0.334, 0.5005, 0.5652], ["Si", 0.5002, 0.8339, 0.5649], ["Si", 0.5, 0.3335, 0.5652], ["Si", 0.6662, 0.6671, 0.5655], ["Si", 0.8336, 0.9998, 0.5655], ["Si", 0.666, 0.1668, 0.5652], ["Si", 0.8329, 0.5011, 0.5651], ["Si", 0.9998, 0.8339, 0.5651], ["Si", 0.9999, 0.3327, 0.5647], ["C", 0.1667, 0.5, 0.5508], ["C", 0.3333, 0.8333, 0.5508], ["C", 0.1667, 1.0, 0.5508], ["C", 0.3333, 0.3333, 0.5508], ["C", 0.5, 0.6667, 0.5508], ["C", 0.5, 0.1667, 0.5508], ["C", 0.6667, 0.5, 0.5508], ["C", 0.8333, 0.8333, 0.5508], ["C", 0.6667, 1.0, 0.5508], ["C", 0.8333, 0.3333, 0.5508], ["C", 0.0, 0.6667, 0.5508], ["C", 0.0, 0.1667, 0.5508], ["Si", 0.1667, 0.5, 0.5078], ["Si", 0.3333, 0.8333, 0.5078], ["Si", 0.1667, 1.0, 0.5078], ["Si", 0.3333, 0.3333, 0.5078], ["Si", 0.5, 0.6667, 0.5078], ["Si", 0.5, 0.1667, 0.5078], ["Si", 0.6667, 0.5, 0.5078], ["Si", 0.8333, 0.8333, 0.5078], ["Si", 0.6667, 1.0, 0.5078], ["Si", 0.8333, 0.3333, 0.5078], ["Si", 0.0, 0.6667, 0.5078], ["Si", 0.0, 0.1667, 0.5078], ["C", 0.1667, 0.6667, 0.4935], ["C", 0.3333, 0.0, 0.4935], ["C", 0.1667, 0.1667, 0.4935], ["C", 0.3333, 0.5, 0.4935], ["C", 0.5, 0.8333, 0.4935], ["C", 0.5, 0.3333, 0.4935], ["C", 0.6667, 0.6667, 0.4935], ["C", 0.8333, 0.0, 0.4935], ["C", 0.6667, 0.1667, 0.4935], ["C", 0.8333, 0.5, 0.4935], ["C", 0.0, 0.8333, 0.4935], ["C", 0.0, 0.3333, 0.4935], ["Si", 0.1667, 0.6667, 0.4507], ["Si", 0.3333, 0.0, 0.4507], ["Si", 0.1667, 0.1667, 0.4507], ["Si", 0.3333, 0.5, 0.4507], ["Si", 0.5, 0.8333, 0.4507], ["Si", 0.5, 0.3333, 0.4507], ["Si", 0.6667, 0.6667, 0.4507], ["Si", 0.8333, 0.0, 0.4507], ["Si", 0.6667, 0.1667, 0.4507], ["Si", 0.8333, 0.5, 0.4507], ["Si", 0.0, 0.8333, 0.4507], ["Si", 0.0, 0.3333, 0.4507], ["C", 1.0, 0.5, 0.4365], ["C", 0.1667, 0.8333, 0.4365], ["C", 0.0, 0.0, 0.4365], ["C", 0.1667, 0.3333, 0.4365], ["C", 0.3333, 0.6667, 0.4365], ["C", 0.3333, 0.1667, 0.4365], ["C", 0.5, 0.5, 0.4365], ["C", 0.6667, 0.8333, 0.4365], ["C", 0.5, 1.0, 0.4365], ["C", 0.6667, 0.3333, 0.4365], ["C", 0.8333, 0.6667, 0.4365], ["C", 0.8333, 0.1667, 0.4365], ["Si", 1.0, 0.5, 0.3935], ["Si", 0.1667, 0.8333, 0.3935], ["Si", 0.0, 0.0, 0.3935], ["Si", 0.1667, 0.3333, 0.3935], ["Si", 0.3333, 0.6667, 0.3935], ["Si", 0.3333, 0.1667, 0.3935], ["Si", 0.5, 0.5, 0.3935], ["Si", 0.6667, 0.8333, 0.3935], ["Si", 0.5, 1.0, 0.3935], ["Si", 0.6667, 0.3333, 0.3935], ["Si", 0.8333, 0.6667, 0.3935], ["Si", 0.8333, 0.1667, 0.3935], ["C", 0.1667, 0.6667, 0.3792], ["C", 0.3333, 0.0, 0.3792], ["C", 0.1667, 0.1667, 0.3792], ["C", 0.3333, 0.5, 0.3792], ["C", 0.5, 0.8333, 0.3792], ["C", 0.5, 0.3333, 0.3792], ["C", 0.6667, 0.6667, 0.3792], ["C", 0.8333, 0.0, 0.3792], ["C", 0.6667, 0.1667, 0.3792], ["C", 0.8333, 0.5, 0.3792], ["C", 0.0, 0.8333, 0.3792], ["C", 0.0, 0.3333, 0.3792], ["H", 0.1667, 0.6667, 0.3549], ["H", 0.3333, 0.0, 0.3549], ["H", 0.1667, 0.1667, 0.3549], ["H", 0.3333, 0.5, 0.3549], ["H", 0.5, 0.8333, 0.3549], ["H", 0.5, 0.3333, 0.3549], ["H", 0.6667, 0.6667, 0.3549], ["H", 0.8333, 0.0, 0.3549], ["H", 0.6667, 0.1667, 0.3549], ["H", 0.8333, 0.5, 0.3549], ["H", 0.0, 0.8333, 0.3549], ["H", 0.0, 0.3333, 0.3549], ["Si", 0.9974, 0.4993, 0.9995], ["Si", 0.1655, 0.8294, 0.9985], ["Si", 0.9976, 0.996, 0.9986], ["Si", 0.1714, 0.3304, 0.0007], ["Si", 0.3346, 0.6644, 0.0002], ["Si", 0.3338, 0.1657, 0.999], ["Si", 0.4991, 0.4992, 0.0021], ["Si", 0.6684, 0.8357, 0.002], ["Si", 0.4966, 0.9932, 0.0003], ["Si", 0.6634, 0.3234, 0.0], ["Si", 0.8287, 0.6633, 0.999], ["Si", 0.8384, 0.1657, 0.9995], ["C", 0.1667, 0.6642, 0.0135], ["C", 0.332, 0.9984, 0.0133], ["C", 0.1661, 0.1622, 0.0138], ["C", 0.3328, 0.4985, 0.0151], ["C", 0.4989, 0.8304, 0.0149], ["C", 0.5004, 0.3315, 0.0141], ["C", 0.6656, 0.6668, 0.0148], ["C", 0.8351, 1.0, 0.0148], ["C", 0.667, 0.1601, 0.0138], ["C", 0.8296, 0.4955, 0.0137], ["C", 0.999, 0.8298, 0.0128], ["C", 0.0033, 0.3338, 0.0133], ["Si", 0.1666, 0.6661, 0.0567], ["Si", 0.3326, 0.9998, 0.0566], ["Si", 0.1663, 0.1653, 0.0568], ["Si", 0.3328, 0.4999, 0.0576], ["Si", 0.4996, 0.8328, 0.0575], ["Si", 0.5001, 0.3329, 0.0571], ["Si", 0.6667, 0.6667, 0.0574], ["Si", 0.8338, 0.0002, 0.0573], ["Si", 0.6669, 0.1652, 0.0569], ["Si", 0.8325, 0.4992, 0.0567], ["Si", 1.0, 0.8327, 0.0563], ["Si", 0.0007, 0.3335, 0.0568], ["C", 0.1667, 0.5, 0.0713], ["C", 0.3333, 0.8333, 0.0713], ["C", 0.1667, 1.0, 0.0713], ["C", 0.3333, 0.3333, 0.0713], ["C", 0.5, 0.6667, 0.0713], ["C", 0.5, 0.1667, 0.0713], ["C", 0.6667, 0.5, 0.0713], ["C", 0.8333, 0.8333, 0.0713], ["C", 0.6667, 1.0, 0.0713], ["C", 0.8333, 0.3333, 0.0713], ["C", 0.0, 0.6667, 0.0713], ["C", 0.0, 0.1667, 0.0713], ["Si", 0.1667, 0.5, 0.1143], ["Si", 0.3333, 0.8333, 0.1143], ["Si", 0.1667, 1.0, 0.1143], ["Si", 0.3333, 0.3333, 0.1143], ["Si", 0.5, 0.6667, 0.1143], ["Si", 0.5, 0.1667, 0.1143], ["Si", 0.6667, 0.5, 0.1143], ["Si", 0.8333, 0.8333, 0.1143], ["Si", 0.6667, 1.0, 0.1143], ["Si", 0.8333, 0.3333, 0.1143], ["Si", 0.0, 0.6667, 0.1143], ["Si", 0.0, 0.1667, 0.1143], ["C", 0.1667, 0.6667, 0.1286], ["C", 0.3333, 0.0, 0.1286], ["C", 0.1667, 0.1667, 0.1286], ["C", 0.3333, 0.5, 0.1286], ["C", 0.5, 0.8333, 0.1286], ["C", 0.5, 0.3333, 0.1286], ["C", 0.6667, 0.6667, 0.1286], ["C", 0.8333, 0.0, 0.1286], ["C", 0.6667, 0.1667, 0.1286], ["C", 0.8333, 0.5, 0.1286], ["C", 0.0, 0.8333, 0.1286], ["C", 0.0, 0.3333, 0.1286], ["Si", 0.1667, 0.6667, 0.1715], ["Si", 0.3333, 0.0, 0.1715], ["Si", 0.1667, 0.1667, 0.1715], ["Si", 0.3333, 0.5, 0.1715], ["Si", 0.5, 0.8333, 0.1715], ["Si", 0.5, 0.3333, 0.1715], ["Si", 0.6667, 0.6667, 0.1715], ["Si", 0.8333, 0.0, 0.1715], ["Si", 0.6667, 0.1667, 0.1715], ["Si", 0.8333, 0.5, 0.1715], ["Si", 0.0, 0.8333, 0.1715], ["Si", 0.0, 0.3333, 0.1715], ["C", 1.0, 0.5, 0.1857], ["C", 0.1667, 0.8333, 0.1857], ["C", 0.0, 0.0, 0.1857], ["C", 0.1667, 0.3333, 0.1857], ["C", 0.3333, 0.6667, 0.1857], ["C", 0.3333, 0.1667, 0.1857], ["C", 0.5, 0.5, 0.1857], ["C", 0.6667, 0.8333, 0.1857], ["C", 0.5, 1.0, 0.1857], ["C", 0.6667, 0.3333, 0.1857], ["C", 0.8333, 0.6667, 0.1857], ["C", 0.8333, 0.1667, 0.1857], ["Si", 1.0, 0.5, 0.2287], ["Si", 0.1667, 0.8333, 0.2287], ["Si", 0.0, 0.0, 0.2287], ["Si", 0.1667, 0.3333, 0.2287], ["Si", 0.3333, 0.6667, 0.2287], ["Si", 0.3333, 0.1667, 0.2287], ["Si", 0.5, 0.5, 0.2287], ["Si", 0.6667, 0.8333, 0.2287], ["Si", 0.5, 1.0, 0.2287], ["Si", 0.6667, 0.3333, 0.2287], ["Si", 0.8333, 0.6667, 0.2287], ["Si", 0.8333, 0.1667, 0.2287], ["C", 0.1667, 0.6667, 0.243], ["C", 0.3333, 0.0, 0.243], ["C", 0.1667, 0.1667, 0.243], ["C", 0.3333, 0.5, 0.243], ["C", 0.5, 0.8333, 0.243], ["C", 0.5, 0.3333, 0.243], ["C", 0.6667, 0.6667, 0.243], ["C", 0.8333, 0.0, 0.243], ["C", 0.6667, 0.1667, 0.243], ["C", 0.8333, 0.5, 0.243], ["C", 0.0, 0.8333, 0.243], ["C", 0.0, 0.3333, 0.243], ["H", 0.1667, 0.6667, 0.2673], ["H", 0.3333, 0.0, 0.2673], ["H", 0.1667, 0.1667, 0.2673], ["H", 0.3333, 0.5, 0.2673], ["H", 0.5, 0.8333, 0.2673], ["H", 0.5, 0.3333, 0.2673], ["H", 0.6667, 0.6667, 0.2673], ["H", 0.8333, 0.0, 0.2673], ["H", 0.6667, 0.1667, 0.2673], ["H", 0.8333, 0.5, 0.2673], ["H", 0.0, 0.8333, 0.2673], ["H", 0.0, 0.3333, 0.2673], ["O", 0.9958, 0.1118, 0.8418], ["Dy", 0.7881, 0.4831, 0.9338], ["O", 0.4831, 0.141, 0.8404], ["Dy", 0.0464, 0.3683, 0.9328], ["O", 0.3529, 0.8423, 0.7181], ["O", 0.4863, 0.5022, 0.9645], ["O", 0.2365, 0.6072, 0.7689], ["Dy", 0.5044, 0.0252, 0.7496], ["O", 0.8104, 0.3106, 0.7183], ["O", 0.513, 0.624, 0.8609], ["Hf", 0.1667, 0.5135, 0.6838], ["O", 0.5866, 0.2281, 0.7797], ["O", 0.4951, 0.9976, 0.6603], ["O", 0.6714, 0.8455, 0.9642], ["O", 0.8068, 0.6515, 0.9627], ["O", 0.0976, 0.3778, 0.719], ["O", 0.4381, 0.7367, 0.9073], ["Hf", 0.7055, 0.6514, 0.8784], ["O", 0.499, 0.4874, 0.6604], ["Hf", 0.4976, 0.7927, 0.695], ["Dy", 0.8631, 0.543, 0.6873], ["Dy", 0.753, 0.431, 0.7585], ["O", 0.0096, 0.0004, 0.6602], ["O", 0.6702, 0.472, 0.7167], ["O", 0.671, 0.3413, 0.6606], ["Hf", 0.6836, 0.7481, 0.7619], ["O", 0.2909, 0.2083, 0.8946], ["Hf", 0.8072, 0.9502, 0.8267], ["Hf", 0.3232, 0.6181, 0.8694], ["O", 0.334, 0.8827, 0.7851], ["Dy", 0.2839, 0.9796, 0.6888], ["Hf", 0.8448, 0.008, 0.9317], ["O", 0.8258, 0.1689, 0.6589], ["O", 0.642, 0.0052, 0.7125], ["O", 0.3875, 0.9785, 0.9077], ["Hf", 0.9747, 0.5215, 0.8719], ["Dy", 0.0525, 0.0061, 0.7586], ["O", 0.6296, 0.7449, 0.7178], ["O", 0.2554, 0.4308, 0.9044], ["O", 0.8589, 0.171, 0.9621], ["O", 0.9837, 0.6032, 0.7769], ["O", 0.6551, 0.8381, 0.6604], ["O", 0.8896, 0.3819, 0.9047], ["O", 0.7215, 0.5912, 0.7889], ["O", 0.7355, 0.8044, 0.9091], ["O", 0.6536, 0.2959, 0.9628], ["Hf", 0.2879, 0.4442, 0.7454], ["O", 0.9991, 0.4955, 0.6573], ["O", 0.1538, 0.8146, 0.6584], ["O", 0.8538, 0.2859, 0.7805], ["O", 0.1931, 0.3334, 0.9631], ["O", 0.849, 0.9363, 0.7848], ["Hf", 0.9308, 0.2348, 0.7414], ["O", 0.4835, 0.9755, 0.963], ["O", 0.0062, 0.1637, 0.9063], ["O", 0.0651, 0.615, 0.7129], ["O", 0.0872, 0.9007, 0.8005], ["Hf", 0.9285, 0.7083, 0.8104], ["O", 0.6969, 0.0505, 0.9132], ["O", 0.5531, 0.5123, 0.9116], ["Hf", 0.6865, 0.2209, 0.8176], ["O", 0.0668, 0.6911, 0.8382], ["Hf", 0.674, 0.1653, 0.6852], ["O", 0.341, 0.3153, 0.724], ["O", 0.348, 0.591, 0.7115], ["O", 0.8335, 0.7812, 0.8434], ["O", 0.4688, 0.5527, 0.7717], ["Hf", 0.5731, 0.1186, 0.9279], ["Hf", 0.4738, 0.2818, 0.8683], ["O", 0.368, 0.79, 0.8409], ["O", 0.9812, 0.9953, 0.962], ["O", 0.1691, 0.3628, 0.6587], ["O", 0.4987, 0.1641, 0.7092], ["Hf", 0.4861, 0.3473, 0.6925], ["O", 0.8787, 0.7936, 0.7397], ["O", 0.1744, 0.8194, 0.9615], ["O", 0.3513, 0.6708, 0.9622], ["O", 0.1829, 0.9327, 0.7351], ["O", 0.111, 0.4304, 0.8567], ["O", 0.317, 0.5468, 0.82], ["O", 0.8329, 0.69, 0.6601], ["Hf", 0.2979, 0.7976, 0.9309], ["O", 0.3353, 0.3262, 0.8414], ["O", 0.5621, 0.8603, 0.7646], ["O", 0.5936, 0.29, 0.9036], ["Dy", 0.0682, 0.444, 0.8041], ["O", 0.6234, 0.4652, 0.8472], ["Hf", 0.4153, 0.7446, 0.7969], ["Hf", 0.4996, 0.5234, 0.8194], ["Dy", 0.8422, 0.8779, 0.6928], ["O", 0.1099, 0.2944, 0.772], ["O", 0.8592, 0.6065, 0.8898], ["Hf", 0.1637, 0.7382, 0.7479], ["O", 0.9855, 0.4961, 0.9623], ["O", 0.3494, 0.1791, 0.6605], ["O", 0.6879, 0.0448, 0.8248], ["O", 0.3388, 0.6789, 0.6588], ["O", 0.1667, 0.6482, 0.8974], ["O", 0.935, 0.0668, 0.726], ["O", 0.857, 0.4019, 0.8341], ["Dy", 0.274, 0.9204, 0.8302], ["Hf", 0.3486, 0.334, 0.9339], ["O", 0.6062, 0.7492, 0.8109], ["Hf", 0.5456, 0.6828, 0.9359], ["Hf", 0.1458, 0.2555, 0.8701], ["O", 0.3448, 0.1856, 0.9617]]}, "definitions": "The barrier for holes is the channel's valence edge less the insulator's, and that for electrons is the insulator's conduction edge less the channel's. By our own rule, the glass's valence edge passes over one filled level for every 20 anions, which in oxides usually puts it 0.2 to 0.7 eV under the highest, and with nitrogen can put it further. Its conduction edge passes over up to as many empty levels that are spread over fewer than ten atoms.", "run_times": ["r²SCAN and HSE06 on the channel's crystal in our DFT code (8 atoms): 8 s on 16 vCPUs (Intel Xeon).", "melt, quench and vibrations of the glass with PET-MAD, 6 runs (97 atoms): 1,526 to 1,654 s each on 4 vCPUs (AMD EPYC).", "r²SCAN relaxation of the glass in our DFT code, 6 runs (97 atoms): 229 to 455 s each on 16 vCPUs (Intel Xeon).", "levels of the glass in our DFT code, once with HSE06 and twice with dielectric-dependent PBE0, 6 runs (97 atoms): 571 to 974 s each on 16 vCPUs (Intel Xeon).", "melt and quench of the insulator on the channel with PET-MAD, 10 runs (274 atoms): 1,124 to 3,062 s each on 16 vCPUs (AMD EPYC).", "r²SCAN relaxation of the stack in our DFT code, 10 runs (370 atoms): 253 to 727 s each on 16 vCPUs (Intel Xeon)."]}